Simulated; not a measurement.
{"formula": "CuV5O12", "space_group": "C2", "property": "piezoelectric response", "method": {"name": "PBEsol+U (U = 2.4 eV on V), from the Berry phases and stresses of strained cells, the Born charges and the vibrations at Γ, at 0 K, in its magnetic order and averaged over that order's domains", "program": "dft", "known_error": "In our tests of r²SCAN on three crystals like wurtzite, d₃₃ was 2 to 20% from the measured one, and a soft crystal's coefficients, or those whose electrons' and atoms' parts largely cancel, can be much further off; none of those tests was on a magnet or was in PBEsol+U."}, "notes": ["The coefficients are the independent ones of one structural domain, in Voigt's notation, with x along a and y in the plane of a and b. e is for a held strain, and d for a free crystal. Both change sign in the inverted crystal.", "The remaining notes are on the crystal's structure and ground state.", "r²SCAN binds monovalent Cu in oxides too weakly against divalent Cu and the metal, by about 0.1 eV for each Cu atom in our test against measurement. So it makes Cu₂O unstable against CuO and Cu, though the real one is stable.", "In our tests on oxides, the gap in r²SCAN with a U missed measured ones by 0.5 eV on average, and was about as often too wide as too narrow.", "r²SCAN+U can choose the wrong magnetic order, or give one to a crystal that really has none."], "values": {"largest_longitudinal_e_C_per_m2": 0.21, "largest_longitudinal_d_pC_per_N": 5.1, "largest_shear_d_pC_per_N": 12.2, "size_of_hydrostatic_d_pC_per_N": 1.4, "largest_longitudinal_g_mV_m_per_N": 39.1, "largest_thickness_coupling_k2_percent": 0.3, "largest_shear_thickness_coupling_k2_percent": 2.8, "largest_clamped_film_e31f_C_per_m2": 0.4, "largest_harvesting_figure_GPa": 1.2, "e_C_per_m2": {"e14": -0.03, "e16": 0.13, "e21": 0.32, "e22": -0.07, "e23": 0.14, "e25": -0.04, "e34": -0.3, "e36": 0.07}, "d_pC_per_N": {"d14": -0.8, "d16": 3.2, "d21": 3.6, "d22": -3.3, "d23": 1.1, "d25": -1.1, "d34": -12.2, "d36": 0.8}, "elastic_constants_GPa": {"C11": 125, "C12": 56.5, "C13": 48.3, "C22": 98.5, "C23": 44.9, "C33": 103, "C44": 24.2, "C55": 29.8, "C66": 40.4, "C15": -3.7, "C25": -4.8, "C35": -3.2, "C46": -3.3}}, "structure": {"cell": {"a": 9.858, "b": 8.831, "c": 5.806, "beta": 109.63}, "sites": [["Cu", "2a", 0, 0.9966, 0], ["V", "2b", 0, 0.8258, 0.5], ["V", "4c", 0.1978, 0.4965, 0.4838], ["V", "4c", 0.2063, 0.3143, 0.9979], ["O", "4c", 0.1119, 0.8308, 0.8728], ["O", "4c", 0.121, 0.9877, 0.4283], ["O", "4c", 0.1305, 0.4122, 0.1954], ["O", "4c", 0.1357, 0.6752, 0.4658], ["O", "4c", 0.1457, 0.3914, 0.6949], ["O", "4c", 0.1551, 0.1371, 0.987]], "relaxed_in": "r²SCAN+U (U = 1 eV on V)", "starting_structure": "a calculated one from the Materials Project"}, "ground_state": {"method": "r²SCAN+U", "program": "dft", "energy_above_hull_meV_per_atom": 23, "magnetic_order": "ferromagnetic"}, "notes_on_the_results": {"notes": ["In r²SCAN+U the gap is under 0.3 eV, so the crystal was relaxed again in PBEsol+U, with a U of 2.4 eV on V. These results are for that crystal, and the structure that is given is the one from which it began. The new cell is 0.2% smaller, and its gap on the k-mesh is 0.28 eV. Part of any difference from a crystal whose values are in another functional is then the functional's.", "The longitudinal e is largest in size along (x, y, z) = (0.84, 0.55, 0.00), at +0.21 C/m². Of that, −0.02 comes from the electrons with the atoms held, and +0.23 from the atoms' shifts, to which the vibration at 403 cm⁻¹ (85% O and 15% V, by kinetic energy) gives +0.18.", "A plate's most nearly longitudinal thickness vibration has a coupling k² of up to 0.3%, with the plate's normal along (x, y, z) = (0.02, 0.65, 0.76). Along it, the static permittivity with the cell held is 14.4, and the stiffness against stretching is 97 GPa. A shear thickness vibration's k² is up to 2.8%, with the normal along (x, y, z) = (−0.02, 0.00, 1.00). Its motion is along (x, y, z) = (0.00, 1.00, 0.00), with an e of 0.30 C/m² in size and a stiffness at zero field of 24.3 GPa. The static permittivity along that normal is 14.4.", "In a film that its substrate holds in the plane, the transverse coefficient e₃₁,f, which is the charge on its faces for a stretch in the plane, is up to 0.40 C/m² in size, with the film's normal along (x, y, z) = (0.18, 0.57, 0.80). With that normal, e₃₁,f is +0.40 C/m² for a stretch along (x, y, z) = (0.60, 0.59, −0.55), against +0.20 for one across that. Of the +0.40, −0.05 comes from the electrons with the atoms held, and +0.45 from the atoms' shifts, which follow the vibration at 665 cm⁻¹ (77% O and 23% V, by kinetic energy). The harvesting figure e₃₁,f²/ε is up to 1.2 GPa, with the normal along (x, y, z) = (0.14, 0.60, 0.79), where the film's relative permittivity is 14.7.", "In size, the largest longitudinal d is 5.1 pC/N, along (x, y, z) = (0.00, 0.69, 0.73). The largest voltage coefficient g of a plate with electrodes on its faces, which is d over the free crystal's permittivity, both along its normal, is 39.1 mV m/N, along (x, y, z) = (0.00, 0.69, 0.72). The largest shear coefficient of any cut is 12.2 pC/N in size, with the field along (x, y, z) = (0.00, 0.00, 1.00), and the shear in a plane that contains the field. The hydrostatic coefficient, which is the polarisation that an equal pressure on all sides gives, is 1.4 pC/N in size. For a field along the polar axis, in whichever sense gives the larger result, the least of the three principal strain coefficients is −3.3 pC/N.", "The remaining notes are on the crystal's structure and ground state.", "The crystal's relaxation began in space group C2 with 36 atoms in the primitive cell, and ended within 0.03 Å of a smaller cell in that group."]}, "run_times": {"this_property": ["PBEsol+U single point, 4 runs (spin-polarised): from 42 s (18 atoms, 175 k-points) to 3.8 min (36 atoms, 128 k-points) on 16 vCPUs (Intel Xeon), summing to 6.1 min.", "PBEsol+U search for the lowest filling of the orbitals (36 atoms, 9 k-points, spin-polarised, light settings): 19 min on 4 vCPUs (Intel Xeon).", "PBEsol+U relaxation, 2 runs (36 atoms, spin-polarised): 2.6 min (90 k-points, 2 steps) and 4.2 min (48 k-points, 8 steps) on 16 vCPUs (Intel Xeon).", "PBEsol+U single point with band energies, 2 runs (18 atoms, 175 k-points, spin-polarised): 73 s (bands at 53 k-points) and 2.2 min (bands at 298 k-points) on 16 vCPUs (Intel Xeon).", "PBEsol+U DFPT Γ-point phonons, permittivity and Born charges with their ground state (18 atoms, 175 k-points, 288-point k-mesh for the field's response in a reduced basis, spin-polarised): 7.3 h on 16 vCPUs (Intel Xeon).", "PBEsol+U single point with Berry-phase polarisation, 13 runs (18 atoms, 392 k-points, spin-polarised): 2.1 to 5.1 min each on 16 vCPUs (Intel Xeon), summing to 38 min.", "Together these used 132 vCPU-hours."]}}